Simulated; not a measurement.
{"property": "core-level binding energies and their shifts (XPS)", "surface": "bare Ge(100), with buckled dimers (p(2×2))", "species": "ZnEt2 (diethylzinc), after a reaction on the surface. It is split into C2H5Zn (bonded to the surface's Ge) and C2H5 (bonded to the surface's Ge). Within the adsorbate 1 Zn–C bond opened.", "structure_from": "r²SCAN+rVV10 in our DFT code relaxed it, after a search with a learned potential. That search was for the whole adsorbate and met this product on the way, so other products may lie lower, and the barrier to it wasn't calculated. In that functional it lies at -2.41 eV from the clean slab and the free adsorbate.", "series": ["Core levels of the products of the adsorption of ZnEt2 on the bare (100) faces of group IV, changing the crystal", "Core levels of the products of the adsorption of ZnEt2 on Ge(100), changing how the surface is ended"], "slab": "The slab was cut from the bulk crystal, with 7 atomic layers and an H-capped back. The lowest 2 layers and their H are held. Here its cell has 56 Ge, 26 H, Zn and 4 C in all, on 1.28 nm², which makes 0.78 of the added species per nm². The p(2×2) buckling stands in for the real face's closely related c(4×2).", "definition": "A binding energy is the energy that takes one electron out of that atom's core shell, with the other electrons relaxed and the nuclei held, as in the main line of an X-ray photoelectron spectrum (XPS). It counts from the clean face's vacuum level, with the substrate's own lines held where they are on the clean face, as spectra are aligned in practice. A measured spectrum counts from the sample's Fermi level, and so lies several eV lower, so it's the distances between the lines here, the substrate's included, that compare with one. A shift is this line less the other, so that a positive one is a higher binding energy. Its initial-state part is the change in the depth of the shell's Kohn–Sham level without a hole, and its final-state part is the rest, which is negative where the hole is better screened. Satellites, multiplets and vibrations are left out.", "method": "Plane-wave PAW DFT in VASP 6.6.1, in r²SCAN, HSE06 and PBEsol, all on that one structure, with a cutoff of 450 eV, real-space projectors, Gaussian smearing of 0.05 eV, a shifted 2×2 mesh, and the Coulomb kernel cut off across the vacuum. The PAW files are Ge_d, H, Zn and C. Each energy is the difference of two self-consistent total energies, with and without the hole (ΔSCF). The hole is spherical and has no spin, and the rest of the core is frozen. The runs have no spin. The electron leaves the slab. Our own classical correction turns the thin slab, with a hole in every cell, into a thick solid with one hole. It treats the hole as a charge in a layered dielectric (after Komsa and Pasquarello, Phys. Rev. Lett. 110, 095505, 2013), whose permittivity is the slab's own answer to a field in r²SCAN. With a hole the bands' fillings are held, with few or no empty bands, so VASP's warnings of too few bands and of their order are expected. The energy is minimised until a step gains under 3 meV, or for at most 16 steps (twice, if those still gain over 30), in PBEsol from the ground state's orbitals, and then in each other functional from the last one's. That aims at the state which grows out of the ground state, though where the hole pulls an empty level down, electrons can drift into it. Ge's 3d shell is in the valence, so a hole in its 3p shell stands in for one in 3d. HSE06 took one point of that mesh, plus r²SCAN's change from there to the whole mesh. Charges are Bader's, from critic2, and count the hole's own. They're only a rough guide to a shift, since a hole makes its atom's basin swell, and the border between two atoms of one element moves easily. So a species' gain of Bader electrons overstates what the hole draws from the slab, most of all where its atom is bonded to the surface. A bond here is a distance within about 0.4 Å of the sum of two covalent radii.", "scale": "The calculation gives only differences, so each functional is made to match one measured line of each element, which no shift depends on: Zn 2p3/2 at 1021.8 eV from the Fermi level in zinc (as given by the X-Ray Data Booklet), with HSE06 made to match r²SCAN on ZnMe2 gas instead; C 1s at 290.84 eV in CH4 gas (as given by Wang and Chong, 2025); Ge 3d5/2 at 36.85 eV in GeH4 gas (our estimate from the unresolved doublet's 36.9 eV in Perry and Jolly, 1973, on a later calibration). ", "known_errors": "Our lab check was on bare and ended faces of Si, Ge, diamond and SiC, small organic molecules on Si and Ge, and bare III–V faces. r²SCAN missed 31 measured shifts between two lines of one element in one sample by 0.12 eV on average, or 25% of their mean size (HSE06 by 0.12 eV and PBEsol by 0.14 eV), and by 0.6 at most, and had the right sign in 24 of the 25 of 0.2 eV or more. It missed 6 distances between lines of unlike elements by 0.17 eV on average, or 0.06% (HSE06 by 0.16 eV and PBEsol by 0.24 eV), and by 0.3 at most. In a change of those from one species or surface to another it missed by 0.23 eV, or 25% of the changes' mean size. That met our own marks. It had no case like this one, with such a species on this sort of substrate, so these values' errors may be larger. The scale of Zn is set in a metallic crystal, and carries over to other materials less well. On such scales r²SCAN's binding energies of gases were off from measurements by -0.1 to +0.1 eV for Sn, -1.2 to -0.3 eV for Ti, -1.1 to -0.3 eV for Cr, +0.3 to +0.4 eV for Fe and +0.2 to +0.9 eV for Co (at most 0.3%), and no other element was tested. A distance between such a line and another element's has that error too, and shifts between like compounds should be surer. On the molecules by which we chose the PAW files, r²SCAN's shifts differed on average from those of all-electron PySCF, whose whole core relaxes, by 0.14 eV for Zn (6%; 3 molecules; 0.29 eV in the final-state part alone), 0.05 eV for C (1%; 10 molecules; 0.03 eV in the final-state part alone) and 0.04 eV for Ge (1%; 5 molecules; 0.10 eV in the final-state part alone). In tests on a few insulators and semiconductors, a line moved by 0.03 eV on average and 0.16 at most with the holes twice as far apart, at the same coverage (21 holes, in PBEsol); by 0.03 eV on average and 0.10 at most with a thicker slab (9 holes, in PBEsol); by 0.01 eV on average and 0.08 at most with a finer k-mesh (15 holes, in PBEsol); by 0.03 eV on average and 0.13 at most with a cutoff of 600 eV and exact projectors (9 holes, in r²SCAN). No shift of a surface species from a free molecule was checked against measurements, and such a one also has the error of the face's vacuum level. The lines are for this coverage, and include the field of the species in the other cells. In three PBEsol tests outside metals, a quarter of the coverage moved a line by 0.14 to 0.37 eV, or 14 to 27% of the species' change to the vacuum level. A line also depends on its structure: bonds 0.02 Å shorter moved one molecule's Hf 4f by 0.22 eV.", "substrate": {"about": "Its own lines are of a hole on one atom near the clean slab's middle, which is only 4 Å under its outermost atoms, moved by their initial-state shifts to the mean of that element's atoms there.", "binding_energy_eV": {"Ge 3d5/2": {"r²SCAN": 33.8, "HSE06": 33.82, "PBEsol": 33.82}}, "standard_deviation_of_those_atoms'_levels_in_r²SCAN_eV": {"Ge": 0.07}, "electronic_permittivity_in_the_slab's_middle_in_r²SCAN": 15.4, "change_of_the_vacuum_level_from_the_clean_face's_in_r²SCAN_eV": -0.38}, "lines": [{"line": "Zn 2p3/2", "atom": "Zn1", "which_is": "Zn in C2H5Zn, bonded to C, and to Ge of the surface", "atoms_like_it_with_itself": 1, "bond_lengths_ang": {"C": [1.94], "surface Ge": [2.36]}, "height_over_the_clean_face's_outermost_heavy_atom_ang": 1.5, "binding_energy_eV": {"r²SCAN": 1026.9, "HSE06": 1026.91, "PBEsol": 1026.78}, "shifts": [{"from": "free ZnEt2's Zn bonded to 2 C", "eV": {"r²SCAN": -1.51, "HSE06": -1.5, "PBEsol": -1.59}, "initial-state_part_in_r²SCAN_eV": 0.73, "final-state_part_in_r²SCAN_eV": -2.24}], "in_r²SCAN": {"bader_charge_without_and_with_the_hole_e": [0.54, 0.88], "species'_gain_of_bader_electrons_with_the_hole": 0.5, "correction_for_the_hole's_images_already_included_eV": 2.47}}, {"line": "C 1s", "atom": "C2", "which_is": "C in C2H5, bonded to 2 H and C, and to Ge of the surface", "atoms_like_it_with_itself": 1, "bond_lengths_ang": {"H": [1.09, 1.09], "C": [1.52], "surface Ge": [1.98]}, "height_over_the_clean_face's_outermost_heavy_atom_ang": 1.4, "binding_energy_eV": {"r²SCAN": 288.89, "HSE06": 288.9, "PBEsol": 288.91}, "shifts": [{"from": "free ZnEt2's C bonded to 2 H, C and Zn", "eV": {"r²SCAN": -0.56, "HSE06": -0.57, "PBEsol": -0.7}, "initial-state_part_in_r²SCAN_eV": 1.41, "final-state_part_in_r²SCAN_eV": -1.97}], "in_r²SCAN": {"bader_charge_without_and_with_the_hole_e": [-0.3, -1.19], "species'_gain_of_bader_electrons_with_the_hole": 0.43, "correction_for_the_hole's_images_already_included_eV": 2.53}}, {"line": "C 1s", "atom": "C3", "which_is": "C in C2H5Zn, bonded to 2 H, C and Zn", "atoms_like_it_with_itself": 1, "bond_lengths_ang": {"H": [1.09, 1.1], "C": [1.53], "Zn": [1.94]}, "height_over_the_clean_face's_outermost_heavy_atom_ang": 2.9, "binding_energy_eV": {"r²SCAN": 288.3, "HSE06": 288.28, "PBEsol": 288.42}, "shifts": [{"from": "free ZnEt2's C bonded to 2 H, C and Zn", "eV": {"r²SCAN": -1.16, "HSE06": -1.19, "PBEsol": -1.2}, "initial-state_part_in_r²SCAN_eV": 0.63, "final-state_part_in_r²SCAN_eV": -1.79}], "in_r²SCAN": {"bader_charge_without_and_with_the_hole_e": [-0.32, -1.13], "species'_gain_of_bader_electrons_with_the_hole": 0.4, "correction_for_the_hole's_images_already_included_eV": 2.8}}, {"line": "C 1s", "atom": "C4", "which_is": "C in C2H5, bonded to 3 H and C", "atoms_like_it_with_itself": 1, "bond_lengths_ang": {"H": [1.09, 1.09, 1.09], "C": [1.52]}, "height_over_the_clean_face's_outermost_heavy_atom_ang": 1.3, "binding_energy_eV": {"r²SCAN": 289.47, "HSE06": 289.46, "PBEsol": 289.39}, "shifts": [{"from": "free ZnEt2's C bonded to 3 H and C", "eV": {"r²SCAN": -0.9, "HSE06": -0.91, "PBEsol": -1.02}, "initial-state_part_in_r²SCAN_eV": 0.88, "final-state_part_in_r²SCAN_eV": -1.78}], "in_r²SCAN": {"bader_charge_without_and_with_the_hole_e": [-0.02, -1.1], "species'_gain_of_bader_electrons_with_the_hole": 0.2, "correction_for_the_hole's_images_already_included_eV": 2.57}}, {"line": "C 1s", "atom": "C5", "which_is": "C in C2H5Zn, bonded to 3 H and C", "atoms_like_it_with_itself": 1, "bond_lengths_ang": {"H": [1.09, 1.09, 1.1], "C": [1.53]}, "height_over_the_clean_face's_outermost_heavy_atom_ang": 2.3, "binding_energy_eV": {"r²SCAN": 289.08, "HSE06": 289.07, "PBEsol": 289.08}, "shifts": [{"from": "free ZnEt2's C bonded to 3 H and C", "eV": {"r²SCAN": -1.28, "HSE06": -1.3, "PBEsol": -1.33}, "initial-state_part_in_r²SCAN_eV": 0.44, "final-state_part_in_r²SCAN_eV": -1.72}], "in_r²SCAN": {"bader_charge_without_and_with_the_hole_e": [-0.02, -1.07], "species'_gain_of_bader_electrons_with_the_hole": 0.22, "correction_for_the_hole's_images_already_included_eV": 2.75}}, {"line": "Ge 3d5/2", "atom": "Ge6", "which_is": "surface Ge bonded to 3 Ge, and to C of the species", "atoms_like_it_with_itself": 1, "bond_lengths_ang": {"Ge": [2.47, 2.47, 2.5], "species C": [1.98]}, "height_over_the_clean_face's_outermost_heavy_atom_ang": -0.4, "binding_energy_eV": {"r²SCAN": 33.95, "HSE06": 34.0, "PBEsol": 33.95}, "shifts": [{"from": "the substrate's own line", "eV": {"r²SCAN": 0.15, "HSE06": 0.18, "PBEsol": 0.12}, "initial-state_part_in_r²SCAN_eV": 0.0, "final-state_part_in_r²SCAN_eV": 0.15}], "in_r²SCAN": {"bader_charge_without_and_with_the_hole_e": [0.42, 0.08], "correction_for_the_hole's_images_already_included_eV": 2.3}}, {"line": "Ge 3d5/2", "atom": "Ge7", "which_is": "surface Ge bonded to 3 Ge, and to Zn of the species", "atoms_like_it_with_itself": 1, "bond_lengths_ang": {"Ge": [2.47, 2.48, 2.5], "species Zn": [2.36]}, "height_over_the_clean_face's_outermost_heavy_atom_ang": -0.4, "binding_energy_eV": {"r²SCAN": 33.44, "HSE06": 33.48, "PBEsol": 33.5}, "shifts": [{"from": "the substrate's own line", "eV": {"r²SCAN": -0.36, "HSE06": -0.34, "PBEsol": -0.32}, "initial-state_part_in_r²SCAN_eV": -0.43, "final-state_part_in_r²SCAN_eV": 0.07}], "in_r²SCAN": {"bader_charge_without_and_with_the_hole_e": [-0.15, -0.47], "correction_for_the_hole's_images_already_included_eV": 2.3}}], "agreement_of_the_functionals": {"shifts_whose_sign_they_agree_on": 7, "shifts_whose_sign_they_disagree_on": 0, "their_mean_span": "0.08 eV, or 9% of the shifts' mean size"}, "clean_face's_top_atoms'_binding_energies_in_r²SCAN_eV": ["Ge bonded to 3 Ge, 0.0 Å deep: 33.29", "Ge bonded to 4 Ge, 1.6 Å deep: 33.65", "Ge bonded to 3 Ge, 0.8 Å deep: 33.86"], "structure": {"about": "In Å, with z along the outward normal. The atoms with lines are numbered, and the rest of the species and the slab's nearest atoms follow.", "cell_ang": [[11.313, 0.0, 0.0], [0.0, 11.313, 0.0], [0.0, 0.0, 24.0]], "atoms": ["Zn1 0.00 0.00 0.00", "C2 -3.78 2.65 -0.11", "C3 1.38 -0.18 1.36", "C4 -4.89 3.68 -0.22", "C5 2.80 -0.08 0.81", "Ge6 -3.17 2.02 -1.89", "Ge7 -1.40 0.25 -1.89", "H -5.77 3.27 -0.72", "H -5.20 4.03 0.77", "H -4.57 4.56 -0.79", "H -2.90 3.05 0.40", "H -4.10 1.77 0.44", "H 2.98 0.87 0.30", "H 3.54 -0.15 1.62", "H 3.02 -0.89 0.11", "H 1.22 -1.14 1.86", "H 1.19 0.60 2.10", "Ge -5.09 1.16 -3.18", "Ge -2.50 -1.59 -3.12", "Ge -2.33 3.94 -3.20", "Ge 0.39 1.34 -3.20", "Ge -9.01 -3.47 -1.52", "Ge 1.41 2.98 -1.58", "Ge -8.08 -1.77 -3.13", "Ge -5.92 -0.97 -2.33", "Ge 6.13 7.02 -3.13", "Ge 3.13 3.99 -3.12", "Ge 3.99 6.14 -2.33"]}, "run_times": ["the ground state of a slab in VASP, in PBEsol and then r²SCAN, with its answer to a field (87 atoms): 1,215 s on 16 vCPUs (AMD EPYC).", "the ground state of a slab in VASP, in PBEsol and then r²SCAN and then HSE06 (87 atoms): 2,745 s on 16 vCPUs (AMD EPYC).", "a core hole of a slab in VASP, in PBEsol and then r²SCAN, 7 runs (87 atoms): 495 to 725 s each on 16 vCPUs (AMD EPYC, Intel Xeon).", "a core hole of a slab in VASP, in PBEsol and then r²SCAN and then HSE06, 7 runs (87 atoms): 1,394 to 2,075 s each on 16 vCPUs (AMD EPYC, Intel Xeon)."]}